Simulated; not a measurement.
{"formula": "GdGaO3", "space_group": "Pnma", "property": "Raman spectrum", "method": {"name": "harmonic modes at Γ, from force constants by displacements in r²SCAN, and Raman tensors by perturbation theory in PBEsol, with Placzek's formula for a powder's areas at 532 nm and 300 K, off resonance", "program": "The DFT code, with our own scripts for the modes, their symmetries and their areas", "known_error": "In our tests on 11 magnets with a gap, ten of them with a U, half of 62 measured Raman lines were met within 1.2%, and nine in ten within 3.8%."}, "notes": ["Strongest means of largest area. Widths aren't calculated, and a narrow line may stand taller.", "At third order the DFT code takes a magnet only in a GGA without a U, whose gap is usually far too narrow, and the response may then be several times too large. So the lines' areas, the permittivity and any longitudinal frequency are unsettled, and nothing that rests on them counts as a value.", "Only a few kinds of bond are examined in naming a mode's motion, so it may also stretch others.", "Scattering by magnons is left out.", "The remaining notes are on the crystal's structure and ground state.", "The gap in r²SCAN is typically 20 to 30% too narrow, by our tests.", "r²SCAN can choose the wrong magnetic order, or give one to a crystal that really has none."], "caution": "Some of these results are doubtful; see the notes after them.", "values": {"lines_allowed_by_symmetry": 24, "strongest_line_cm-1": null, "strongest_line_percent_of_area": null, "strongest_line_efficiency_1e-9_per_cm_per_sr": null, "total_efficiency_1e-9_per_cm_per_sr": null, "lines": [{"frequency_cm-1": 108, "symmetry": "Ag", "area_percent_of_strongest": null, "kinetic_energy_and_motion": "Gd 97%"}, {"frequency_cm-1": 110, "symmetry": "B2g", "area_percent_of_strongest": null, "kinetic_energy_and_motion": "Gd 98%"}, {"frequency_cm-1": 135, "symmetry": "B3g", "area_percent_of_strongest": null, "kinetic_energy_and_motion": "Gd 98%"}, {"frequency_cm-1": 143, "symmetry": "Ag", "area_percent_of_strongest": null, "kinetic_energy_and_motion": "Gd 92%"}, {"frequency_cm-1": 158, "symmetry": "B2g", "area_percent_of_strongest": null, "kinetic_energy_and_motion": "Gd 99%"}, {"frequency_cm-1": 160, "symmetry": "B1g", "area_percent_of_strongest": null, "kinetic_energy_and_motion": "Gd 91%"}, {"frequency_cm-1": 244, "symmetry": "B1g", "area_percent_of_strongest": null, "kinetic_energy_and_motion": "O 97%"}, {"frequency_cm-1": 253, "symmetry": "Ag", "area_percent_of_strongest": null, "kinetic_energy_and_motion": "O 91%"}, {"frequency_cm-1": 284, "symmetry": "B2g", "area_percent_of_strongest": null, "kinetic_energy_and_motion": "O 99%"}, {"frequency_cm-1": 320, "symmetry": "Ag", "area_percent_of_strongest": null, "kinetic_energy_and_motion": "O 100%"}, {"frequency_cm-1": 332, "symmetry": "B3g", "area_percent_of_strongest": null, "kinetic_energy_and_motion": "O 98%"}, {"frequency_cm-1": 345, "symmetry": "B1g", "area_percent_of_strongest": null, "kinetic_energy_and_motion": "O 97%; stretches Ga–O"}, {"frequency_cm-1": 367, "symmetry": "B2g", "area_percent_of_strongest": null, "kinetic_energy_and_motion": "O 99%"}, {"frequency_cm-1": 382, "symmetry": "Ag", "area_percent_of_strongest": null, "kinetic_energy_and_motion": "O 98%; stretches Ga–O"}, {"frequency_cm-1": 394, "symmetry": "B1g", "area_percent_of_strongest": null, "kinetic_energy_and_motion": "O 99%; stretches Ga–O"}, {"frequency_cm-1": 395, "symmetry": "B3g", "area_percent_of_strongest": null, "kinetic_energy_and_motion": "O 100%; stretches Ga–O"}, {"frequency_cm-1": 400, "symmetry": "Ag", "area_percent_of_strongest": null, "kinetic_energy_and_motion": "O 100%; stretches Ga–O"}, {"frequency_cm-1": 476, "symmetry": "B3g", "area_percent_of_strongest": null, "kinetic_energy_and_motion": "O 100%"}, {"frequency_cm-1": 482, "symmetry": "B2g", "area_percent_of_strongest": null, "kinetic_energy_and_motion": "O 99%"}, {"frequency_cm-1": 489, "symmetry": "Ag", "area_percent_of_strongest": null, "kinetic_energy_and_motion": "O 100%"}, {"frequency_cm-1": 539, "symmetry": "B2g", "area_percent_of_strongest": null, "kinetic_energy_and_motion": "O 100%"}, {"frequency_cm-1": 623, "symmetry": "B1g", "area_percent_of_strongest": null, "kinetic_energy_and_motion": "O 98%; stretches Ga–O"}, {"frequency_cm-1": 649, "symmetry": "B2g", "area_percent_of_strongest": null, "kinetic_energy_and_motion": "O 100%; stretches Ga–O"}, {"frequency_cm-1": 678, "symmetry": "B3g", "area_percent_of_strongest": null, "kinetic_energy_and_motion": "O 100%; stretches Ga–O"}], "optical_modes_by_where_symmetry_allows_them": {"Raman": "7Ag + 5B1g + 7B2g + 5B3g", "infrared": "9B1u + 7B2u + 9B3u", "neither Raman nor infrared": "8Au"}, "mean_electronic_permittivity_in_PBEsol": null}, "structure": {"cell": {"a": 5.539, "b": 7.614, "c": 5.322}, "sites": [["Gd", "4c", 0.0603, 0.25, 0.4847], ["Ga", "4a", 0, 0, 0], ["O", "4c", 0.4716, 0.25, 0.5964], ["O", "8d", 0.2009, 0.5502, 0.7003]], "relaxed_in": "r²SCAN", "starting_structure": "a calculated one from the Materials Project"}, "ground_state": {"method": "r²SCAN", "program": "dft", "energy_above_hull_meV_per_atom": 24, "magnetic_order": "antiferromagnetic"}, "notes_on_the_results": {"notes": ["By the unsettled areas, the line of largest area, at 253 cm⁻¹ and of symmetry Ag, has an efficiency of 38.3 × 10⁻⁹ per cm and steradian, and 13% of the area of all the lines. Together, they have 297 × 10⁻⁹ per cm and steradian.", "The line at 284 cm⁻¹ is 99% as strong as the strongest, so a small error could make them change places.", "In the vibration at 253 cm⁻¹, with the largest move of an atom taken as 0.1 Å, the first-order changes of length include −0.08 to +0.10 Å for Gd–O (2.28 to 2.67 Å long, and changing most at 2.52).", "A separate calculation of its harmonic spectrum, by frozen waves, found no imaginary mode at its own wavevectors.", "The remaining notes are on the crystal's structure and ground state.", "Learned potentials relaxed some other structures of this formula and put them higher, and DFT didn't calculate them, so one may still be lower."]}, "run_times": {"this_property": ["r²SCAN finite-difference Γ-point phonons with their ground state (20 atoms, 36 k-points, spin-polarised): 9.3 min on 16 vCPUs (AMD EPYC).", "PBEsol single point (20 atoms, 36 k-points, spin-polarised): 20 s on 4 vCPUs (AMD EPYC).", "PBEsol single point (20 atoms, 200 k-points, spin-polarised): 16 s on 16 vCPUs (AMD EPYC).", "PBEsol DFPT Raman tensors and χ⁽²⁾ with their ground state (20 atoms, 18 k-points, 144-point k-mesh for the field's response in a reduced basis, spin-polarised): 17 min on 16 vCPUs (AMD EPYC).", "PBEsol single point with band energies, 3 runs (20 atoms, 200 k-points, spin-polarised): from 18 s (bands at 10 k-points) to 23 s (bands at 35 k-points) on 16 vCPUs (AMD EPYC), summing to 61 s.", "Together these used 7.3 vCPU-hours."]}}